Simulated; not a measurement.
{"formula": "Rb2UTaS6", "space_group": "R-3m", "property": "orbital make-up of the electronic states", "method": {"name": "r²SCAN+rVV10, with Löwdin's projections of the states", "program": "our DFT code", "known_error": "In our tests on 61 crystals, our DFT code and VASP agreed within 0.05 eV on a centre and 1 point on a share nine times in ten, but another choice of orbitals often changes a share by 10 to 60% of itself, and typically moves a centre by 0.1 eV, or by 0.3 for an early metal's d and 0.7 for a metal's p."}, "notes": ["Our DFT code projects the states on free atoms' orbitals, made orthogonal by Löwdin's method, and our own script averages over energy, so counts and shares are approximate.", "A shell's centre is the mean energy of the middle 80% of its filled states, over all its element's atoms, and its marks are the means around their 10% and 90% points. Its count includes its share of the bonds, so a formally empty shell has one too.", "Energies are from the valence-band top, and states are counted down to −12 eV, or −17 for Rb 4p, U 6d, Ta 5d and S 3p. A shell may have gaps between its marks, so its centre is a mean and needn't be a level. Weight in a distant band can pull a mark far out, and the centre too.", "In reality the 5f states of U are much changed by spin–orbit coupling and by correlation, which are left out, so their figures are only a rough guide.", "The shares of the highest filled and the lowest empty state are means over any states that are degenerate with them. Those within 0.3 eV can differ, since a flatter band nearby can outweigh that state.", "The rest of the states lies in shells that aren't named, such as most elements' outer s, or in no orbital, as between the atoms. Most metals' empty p shells aren't projected on, so their neighbours' counts and shares take in part of that weight.", "The d shell of U is wide enough to take in part of the neighbours' states, so its weight in the filled states can be too high.", "These states are calculated without spin–orbit coupling, which would split Rb 4p and Ta 5d.", "The remaining notes are on the crystal's structure and ground state.", "A partly filled 5f shell has several states in r²SCAN, and a calculation can end in one that is up to 0.1 eV per atom above the lowest, with another gap and another ranking of the magnetic orders.", "The ground state's moments on uranium are the spins alone, without the orbital moments that spin–orbit coupling brings. The real moments on uranium, and their order, may be quite different, or they may vanish.", "r²SCAN puts the filled 5f levels of uranium too high and the empty ones too low, so the real gap may be much wider than r²SCAN's.", "r²SCAN+rVV10 can choose the wrong magnetic order, or give one to a crystal that really has none."], "caution": "The crystal's structure or ground state is in some doubt; see the notes after the results.", "values": {"filled_shells": {"Rb 4p": {"electrons_per_atom": 6.0, "centre_eV": -10.36, "lower_mark_eV": -10.5, "upper_mark_eV": -10.2}, "U 6d": {"electrons_per_atom": 2.8, "centre_eV": null, "lower_mark_eV": null, "upper_mark_eV": -1.8}, "U 5f": {"electrons_per_atom": 2.9, "centre_eV": -1.17, "lower_mark_eV": -2.9, "upper_mark_eV": -0.2}, "Ta 5d": {"electrons_per_atom": 3.5, "centre_eV": null, "lower_mark_eV": null, "upper_mark_eV": -2.5}, "S 3p": {"electrons_per_atom": 4.6, "centre_eV": -2.35, "lower_mark_eV": -4.1, "upper_mark_eV": -0.8}}, "shares_within_0.3_eV_of_the_valence_band_top_percent": {"U 5f": 61, "S 3p": 38, "the rest": 1}, "shares_within_0.3_eV_of_the_conduction_band_bottom_percent": {"U 5f": 60, "Ta 5d": 22, "S 3p": 9, "U 6d": 5, "the rest": 4}, "shares_of_the_highest_filled_state_percent": {"S 3p": 100}, "shares_of_the_lowest_empty_state_percent": {"U 5f": 53, "Ta 5d": 26, "S 3p": 9, "U 6d": 8, "the rest": 4}}, "structure": {"cell": {"a": 7.161, "c": 36.138}, "sites": [["Rb", "6c", 0, 0, 0.1272], ["Rb", "6c", 0, 0, 0.2899], ["U", "6c", 0, 0, 0.4111], ["Ta", "3a", 0, 0, 0], ["Ta", "3b", 0, 0, 0.5], ["S", "18h", 0.1577, 0.8423, 0.459], ["S", "18h", 0.1589, 0.8411, 0.0391]], "relaxed_in": "r²SCAN+rVV10", "starting_structure": "a calculated one from the Alexandria database"}, "ground_state": {"method": "r²SCAN+rVV10", "program": "our DFT code", "energy_above_hull_meV_per_atom": 44, "magnetic_order": "antiferromagnetic"}, "notes_on_the_results": {"notes": ["Part of U 6d lies far down, among the s bands, which pull its lower mark down to −12.4 eV, and can pull its centre too, which comes out at −4.94 eV, so neither is given as a value.", "Part of Ta 5d lies far down, among the s bands, which pull its lower mark down to −10.4 eV, and can pull its centre too, which comes out at −4.06 eV, so neither is given as a value.", "The highest energy at which Rb 4p holds most of the states is −10.19 eV, and the next band begins 5.00 eV above that.", "The remaining notes are on the crystal's structure and ground state.", "The ground state's band edges weren't searched for again with spin–orbit coupling, so its gap with that may be too wide."]}, "run_times": {"this_property": ["Our DFT code, r²SCAN+rVV10 single point with density of states (40 atoms, 75 k-points, 320-point k-mesh for the density of states, spin-polarised): 8.8 min on 16 vCPUs (AMD EPYC)."]}}